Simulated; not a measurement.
{"material": "amorphous In₂₀Ge₁₇Te₆₃", "nominal_atomic_percent": {"Ge": 17.0, "In": 20.0, "Te": 63.0}, "how_its_cells_were_made": "A learned potential (a NEP) cooled 6 melts of about 100 atoms (starting temperature 1200 K) at 0.7 K/ps, under 0.3 GPa, and another, PET-MAD, annealed them. VASP, in r²SCAN+rVV10 without spin, then relaxed each glass's atoms and volume at 0 K. The melts were cooled under a load, which was chosen to bring six trial glasses near their measured densities. So fast a quench leaves more disorder than a real glass has, and the composition may really crystallise or unmix.", "cell": "Number 6 of 6. One cell's values scatter about the glass's.", "atoms_in_the_cell": {"Ge": 17, "In": 20, "Te": 63}, "structure": {"method": "A learned potential's quench, last relaxed in r²SCAN+rVV10 by our DFT code.", "cubic_cell_side_angstrom": 15.04, "positions_angstrom": {"Ge": [[1.41, 12.13, 4.04], [5.58, 10.81, 6.19], [2.78, 5.48, 0.62], [13.13, 6.73, 7.56], [12.63, 4.73, 12.7], [6.12, 12.83, 3.24], [7.78, 14.54, 0.09], [10.97, 4.95, 14.81], [14.38, 13.71, 7.38], [9.15, 8.8, 12.64], [13.5, 1.54, 9.41], [1.91, 2.17, 10.13], [5.27, 12.12, 0.2], [13.88, 4.04, 1.4], [8.67, 11.57, 11.91], [6.42, 3.53, 4.2], [8.6, 11.26, 3.57]], "In": [[14.41, 14.62, 1.07], [1.52, 6.79, 5.25], [3.5, 14.66, 6.5], [12.28, 10.5, 1.73], [5.13, 7.58, 7.95], [9.6, 8.81, 8.5], [11.18, 12.67, 9.34], [12.23, 10.53, 5.71], [9.83, 2.47, 9.0], [11.84, 14.09, 3.65], [3.46, 9.42, 2.13], [0.98, 7.62, 9.81], [5.76, 13.81, 11.94], [13.83, 2.8, 4.95], [5.18, 8.82, 13.65], [12.71, 9.81, 11.97], [7.22, 5.16, 13.89], [0.9, 9.45, 14.11], [0.82, 2.7, 13.34], [8.83, 5.04, 6.57]], "Te": [[14.68, 14.34, 3.89], [5.25, 14.9, 14.48], [12.01, 5.67, 2.13], [0.17, 1.8, 7.15], [9.42, 3.82, 11.39], [8.69, 11.4, 8.86], [6.11, 13.36, 5.97], [3.25, 3.38, 12.1], [12.5, 1.85, 0.67], [7.75, 6.64, 8.62], [14.78, 5.24, 14.3], [2.75, 7.3, 13.58], [4.15, 1.11, 8.89], [6.06, 8.99, 1.25], [9.98, 9.2, 2.58], [3.48, 13.94, 2.87], [11.02, 8.03, 6.2], [8.97, 3.33, 0.53], [4.4, 6.84, 5.29], [11.35, 12.27, 12.18], [1.95, 14.83, 13.1], [4.38, 11.34, 12.75], [8.03, 5.54, 3.97], [14.18, 10.08, 3.79], [9.14, 1.14, 13.63], [11.02, 7.8, 10.85], [11.32, 0.24, 8.16], [7.66, 1.51, 5.35], [3.43, 9.93, 4.9], [13.19, 8.8, 14.61], [4.33, 4.01, 5.78], [7.86, 14.87, 2.69], [11.62, 13.13, 1.01], [14.63, 13.46, 13.59], [1.91, 11.36, 0.84], [5.51, 2.87, 1.85], [1.68, 4.32, 8.31], [1.6, 7.28, 2.34], [8.39, 14.31, 11.28], [13.94, 5.67, 5.14], [9.29, 6.98, 14.73], [13.33, 11.22, 8.22], [1.74, 12.52, 6.85], [7.6, 9.48, 5.33], [3.48, 6.25, 9.81], [13.1, 2.03, 12.77], [14.6, 5.11, 10.19], [6.84, 7.58, 11.83], [10.31, 12.6, 5.43], [7.29, 2.84, 7.8], [11.5, 1.9, 3.64], [0.43, 8.56, 7.19], [5.49, 5.64, 1.2], [0.82, 3.27, 2.89], [4.93, 10.25, 8.62], [0.46, 10.05, 11.29], [14.72, 14.27, 9.97], [3.8, 13.65, 10.0], [11.36, 4.18, 7.34], [6.63, 3.39, 11.77], [8.06, 11.97, 14.86], [3.36, 1.28, 4.31], [1.73, 1.32, 0.58]]}}, "density": {"method": "The volume that VASP's r²SCAN+rVV10 gave after the learned potential's quench.", "known_error": "It was about 4% under the measured density in 32 chalcogenide glasses and films.", "g_per_cm3": 5.65}, "thermal_conductivity": {"method": "Calculated by the harmonic theory of Allen and Feldman, in r²SCAN+rVV10 without spin, by our plane-wave PAW DFT code. That relaxed the cell's atoms again at its volume, to 0.003 eV/Å, and found its force constants by perturbation theory, at 300 eV and Γ. They were interpolated to 4×4×4 wavevectors, with the long-ranged forces of the Born charges. A mode's diffusivity sums its couplings to the others by the heat flux, and we gave that sum's delta function a Gaussian's standard deviation of 0.3 meV, which is four spacings of the lower half of the modes. The modes have Bose–Einstein statistics, and the structure is frozen at every temperature. Anharmonicity, the long free paths of sound waves, any electrons' heat and a film's interfaces are left out.", "known_error": "It usually reads low, and it failed its check on changes. For about 35 chalcogenide glasses and films at room temperature, it gave a median of about 0.75 of the measured value, and 0.6 to 1.15 for eight in ten. Most bulk selenides read about 0.7, as did Ge₂Sb₂Te₅, the best-measured film, while one laboratory's films and two Te-rich glasses mostly read high. It followed the changes among bulk Ge–Ga–Se glasses, but among like tellurides it did worse than assuming none. Other temperatures are unchecked, and many such glasses soften or crystallise below 600 K.", "at_300_k_w_per_m_k": 0.141, "along_x_y_and_z_at_300_k_w_per_m_k": [0.14, 0.138, 0.144], "by_temperature_w_per_m_k": {"100 K": 0.132, "150 K": 0.137, "200 K": 0.139, "250 K": 0.14, "300 K": 0.141, "400 K": 0.141, "500 K": 0.142, "600 K": 0.142}}, "dielectric_response": {"method": "Perturbation theory in r²SCAN+rVV10 by our DFT code, on one shifted k-point, with the ions' part from the harmonic modes at Γ. One soft mode can dominate that part in a cell.", "known_error": "These weren't checked against measurements, and defect levels in a quenched cell's gap can inflate them. In 99 chalcogenide cells the electronic constant was a median 6% above that of a method in VASP, and the static one 9%. In this cell, the program warned that the k-points may be too few for this response.", "electronic_dielectric_constant": 14.2, "static_dielectric_constant": 26.9, "mean_born_charges_e": {"Ge": 2.18, "In": 3.0, "Te": -1.54}}, "run_times": ["r²SCAN+rVV10 relaxation, perturbation theory with a field and Allen–Feldman sums in our DFT code (100 atoms): 3,008 s on 16 vCPUs (AMD EPYC)."]}